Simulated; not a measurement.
{"material": "amorphous Zn₀.₉Hf₀.₁O₀.₆₇N₀.₂₉ on GaN", "family": "amorphous insulators on GaN and silicon carbide", "design": {"channel": "GaN", "host": "Zn", "guest": "Hf", "share": 0.1, "nitrogen": 0.3}, "what": "one periodic stack of amorphous Zn₀.₉Hf₀.₁O₀.₆₇N₀.₂₉ and GaN(0001), with two interfaces", "formula": "Ga120Hf8Zn68H18N144O57", "method": "Quenched from the melt with the learned potential PET-MAD, and partly relaxed in r²SCAN with the channel's inner planes held. The barriers use this stack's line-up, HSE06 edges for the channel, and dielectric-dependent PBE0 edges for the vibrating glass. The channel is two mirrored halves, whose backs are capped with hydrogen and face each other across a gap.", "check_against_measurements": {"summary": "Barriers for holes were compared with 18 photoemission values from three groups, mostly of simple oxides on GaN. A change of insulator within one group's values was 0.63 eV off, against 1.03 eV for predicting no change, but among the metal oxides alone it was hardly better than predicting no change. Barriers for electrons failed the same check (1.6 eV off, no better than no change), and oxynitrides, the interface's own dipole and the other properties are unchecked.", "properties": {"barrier for holes": {"bar": "missed, with an error in a change of 0.63 eV, where 0.5 was allowed and predicting no change gives 1.03", "least_change_taken_as_resolved": "0.65 eV"}}, "failed": {"barrier for electrons": "an error in a change of 1.63 eV, against a bar of 0.50 and 1.60 for predicting no change"}}, "known_limit": "Against 12 measured cases on GaN and SiC, ten of this method's conduction edges were within about 0.8 eV, as often high as low. MgO's was about 3 eV too low, and that of an oxide of Al and Ti 1.5 eV too high. So a change in the barrier for electrons between insulators was no better than predicting none.", "caveats": ["By our own rule, a cell is partly crystallised if its cations' strongest Bragg peak is over half a perfect crystal's. Glassy ones have 0.15 to 0.4 of it, and some lie between.", "The hybrid's gaps of these glasses can miss those of real films by about 2 eV either way. Silica's is 9.9 eV against a measured 8.9 (Afanas'ev and Stesmans, 2000), and MgO's barriers on GaN are 2.3 eV for holes and 0.1 for electrons, against a measured 1.2 and 2.8 (Supardan and colleagues, 2019)."], "against_photoemission": "This very pair wasn't compared. In the check's ZnO on GaN, the barrier for holes is 0.71 eV below one group's measured value. Nitrogen moves the valence edge, and this design may miss by another amount.", "quench_ps": 15.0, "partly_crystallised": false, "strongest_bragg_peak_of_the_cations": 0.293, "barriers_ev": {"electrons": -0.877, "holes": 0.17}, "r2scan_gap_at_one_k_point_ev": 1.37, "largest_force_left_ev_angstrom": 0.046, "structure_from_learned_potential": {"lattice_angstrom": [[9.567, 5.524, 0.0], [-9.567, 5.524, 0.0], [0.0, 0.0, 49.768]], "sites_fractional": [["Ga", 0.0084, 0.5058, 0.5646], ["Ga", 0.1718, 0.8372, 0.5647], ["Ga", 0.0046, 0.0016, 0.5637], ["Ga", 0.173, 0.3391, 0.562], ["Ga", 0.3386, 0.6733, 0.5629], ["Ga", 0.3402, 0.1737, 0.5632], ["Ga", 0.5074, 0.5077, 0.5626], ["Ga", 0.6671, 0.8328, 0.5648], ["Ga", 0.5091, 0.0084, 0.5629], ["Ga", 0.6746, 0.3389, 0.5625], ["Ga", 0.8411, 0.6758, 0.565], ["Ga", 0.8371, 0.1696, 0.565], ["N", 0.1719, 0.6712, 0.5504], ["N", 0.3401, 0.0071, 0.5512], ["N", 0.1717, 0.1697, 0.5513], ["N", 0.3398, 0.5059, 0.5505], ["N", 0.5053, 0.8396, 0.5507], ["N", 0.5056, 0.3387, 0.551], ["N", 0.6736, 0.6715, 0.5506], ["N", 0.8363, 0.0014, 0.5516], ["N", 0.6742, 0.1729, 0.5504], ["N", 0.8406, 0.5076, 0.5513], ["N", 0.006, 0.8379, 0.5508], ["N", 0.004, 0.3361, 0.5508], ["Ga", 0.1668, 0.6671, 0.5116], ["Ga", 0.3337, 0.0003, 0.5117], ["Ga", 0.1669, 0.1664, 0.5115], ["Ga", 0.3342, 0.5011, 0.5112], ["Ga", 0.501, 0.8341, 0.5115], ["Ga", 0.5007, 0.3339, 0.5114], ["Ga", 0.6684, 0.6679, 0.5116], ["Ga", 0.8335, 0.0001, 0.5122], ["Ga", 0.668, 0.1673, 0.5113], ["Ga", 0.835, 0.5018, 0.5119], ["Ga", 0.0006, 0.8335, 0.5118], ["Ga", 0.9996, 0.3336, 0.5117], ["N", 0.0, 0.5, 0.4987], ["N", 0.1667, 0.8333, 0.4987], ["N", 0.0, 0.0, 0.4987], ["N", 0.1667, 0.3333, 0.4987], ["N", 0.3333, 0.6667, 0.4987], ["N", 0.3333, 0.1667, 0.4987], ["N", 0.5, 0.5, 0.4987], ["N", 0.6667, 0.8333, 0.4987], ["N", 0.5, 0.0, 0.4987], ["N", 0.6667, 0.3333, 0.4987], ["N", 0.8333, 0.6667, 0.4987], ["N", 0.8333, 0.1667, 0.4987], ["Ga", 0.0, 0.5, 0.4594], ["Ga", 0.1667, 0.8333, 0.4594], ["Ga", 0.0, 0.0, 0.4594], ["Ga", 0.1667, 0.3333, 0.4594], ["Ga", 0.3333, 0.6667, 0.4594], ["Ga", 0.3333, 0.1667, 0.4594], ["Ga", 0.5, 0.5, 0.4594], ["Ga", 0.6667, 0.8333, 0.4594], ["Ga", 0.5, 0.0, 0.4594], ["Ga", 0.6667, 0.3333, 0.4594], ["Ga", 0.8333, 0.6667, 0.4594], ["Ga", 0.8333, 0.1667, 0.4594], ["N", 0.1667, 0.6667, 0.4465], ["N", 0.3333, 1.0, 0.4465], ["N", 0.1667, 0.1667, 0.4465], ["N", 0.3333, 0.5, 0.4465], ["N", 0.5, 0.8333, 0.4465], ["N", 0.5, 0.3333, 0.4465], ["N", 0.6667, 0.6667, 0.4465], ["N", 0.8333, 1.0, 0.4465], ["N", 0.6667, 0.1667, 0.4465], ["N", 0.8333, 0.5, 0.4465], ["N", 0.0, 0.8333, 0.4465], ["N", 1.0, 0.3333, 0.4465], ["Ga", 0.1667, 0.6667, 0.4072], ["Ga", 0.3333, 1.0, 0.4072], ["Ga", 0.1667, 0.1667, 0.4072], ["Ga", 0.3333, 0.5, 0.4072], ["Ga", 0.5, 0.8333, 0.4072], ["Ga", 0.5, 0.3333, 0.4072], ["Ga", 0.6667, 0.6667, 0.4072], ["Ga", 0.8333, 1.0, 0.4072], ["Ga", 0.6667, 0.1667, 0.4072], ["Ga", 0.8333, 0.5, 0.4072], ["Ga", 0.0, 0.8333, 0.4072], ["Ga", 1.0, 0.3333, 0.4072], ["N", 0.0, 0.5, 0.3944], ["N", 0.1667, 0.8333, 0.3944], ["N", 0.0, 0.0, 0.3944], ["N", 0.1667, 0.3333, 0.3944], ["N", 0.3333, 0.6667, 0.3944], ["N", 0.3333, 0.1667, 0.3944], ["N", 0.5, 0.5, 0.3944], ["N", 0.6667, 0.8333, 0.3944], ["N", 0.5, 0.0, 0.3944], ["N", 0.6667, 0.3333, 0.3944], ["N", 0.8333, 0.6667, 0.3944], ["N", 0.8333, 0.1667, 0.3944], ["Ga", 0.0, 0.5, 0.355], ["Ga", 0.1667, 0.8333, 0.355], ["Ga", 0.0, 0.0, 0.355], ["Ga", 0.1667, 0.3333, 0.355], ["Ga", 0.3333, 0.6667, 0.355], ["Ga", 0.3333, 0.1667, 0.355], ["Ga", 0.5, 0.5, 0.355], ["Ga", 0.6667, 0.8333, 0.355], ["Ga", 0.5, 0.0, 0.355], ["Ga", 0.6667, 0.3333, 0.355], ["Ga", 0.8333, 0.6667, 0.355], ["Ga", 0.8333, 0.1667, 0.355], ["N", 0.1667, 0.6667, 0.3422], ["N", 0.3333, 1.0, 0.3422], ["N", 0.1667, 0.1667, 0.3422], ["N", 0.3333, 0.5, 0.3422], ["N", 0.5, 0.8333, 0.3422], ["N", 0.5, 0.3333, 0.3422], ["N", 0.6667, 0.6667, 0.3422], ["N", 0.8333, 1.0, 0.3422], ["N", 0.6667, 0.1667, 0.3422], ["N", 0.8333, 0.5, 0.3422], ["N", 0.0, 0.8333, 0.3422], ["N", 1.0, 0.3333, 0.3422], ["H", 0.3333, 1.0, 0.3217], ["H", 0.1667, 0.1667, 0.3217], ["H", 0.3333, 0.5, 0.3217], ["H", 0.5, 0.8333, 0.3217], ["H", 0.6667, 0.6667, 0.3217], ["H", 0.6667, 0.1667, 0.3217], ["H", 0.8333, 0.5, 0.3217], ["H", 0.0, 0.8333, 0.3217], ["H", 1.0, 0.3333, 0.3217], ["Ga", 0.9974, 0.4977, 0.0016], ["Ga", 0.1653, 0.8289, 0.0004], ["Ga", 0.0037, 0.0008, 0.9986], ["Ga", 0.1697, 0.33, 0.9997], ["Ga", 0.3283, 0.6616, 0.9995], ["Ga", 0.3361, 0.1674, 0.9996], ["Ga", 0.5011, 0.4971, 0.9984], ["Ga", 0.6639, 0.8356, 0.999], ["Ga", 0.5009, 0.9994, 0.9998], ["Ga", 0.6704, 0.3345, 0.0005], ["Ga", 0.8315, 0.6683, 0.0019], ["Ga", 0.8335, 0.1637, 0.9982], ["N", 0.1644, 0.6643, 0.0136], ["N", 0.3328, 0.9987, 0.012], ["N", 0.1693, 0.1649, 0.0126], ["N", 0.3339, 0.4966, 0.0126], ["N", 0.4963, 0.8317, 0.0127], ["N", 0.5016, 0.3319, 0.0126], ["N", 0.6634, 0.6672, 0.0128], ["N", 0.8353, 0.9996, 0.0121], ["N", 0.6689, 0.1658, 0.0122], ["N", 0.8327, 0.5012, 0.0137], ["N", 0.0018, 0.8343, 0.013], ["N", 0.0007, 0.3297, 0.0119], ["Ga", 0.167, 0.6667, 0.0525], ["Ga", 0.3335, 0.0, 0.0518], ["Ga", 0.1669, 0.1663, 0.0519], ["Ga", 0.3337, 0.4996, 0.0517], ["Ga", 0.4997, 0.8329, 0.0518], ["Ga", 0.5002, 0.3336, 0.0519], ["Ga", 0.6654, 0.6668, 0.0519], ["Ga", 0.8336, 0.9998, 0.0515], ["Ga", 0.6674, 0.1664, 0.0518], ["Ga", 0.8332, 0.5002, 0.0527], ["Ga", 0.0006, 0.8341, 0.0521], ["Ga", 0.0001, 0.3321, 0.0517], ["N", 0.0, 0.5, 0.065], ["N", 0.1667, 0.8333, 0.065], ["N", 0.0, 0.0, 0.065], ["N", 0.1667, 0.3333, 0.065], ["N", 0.3333, 0.6667, 0.065], ["N", 0.3333, 0.1667, 0.065], ["N", 0.5, 0.5, 0.065], ["N", 0.6667, 0.8333, 0.065], ["N", 0.5, 0.0, 0.065], ["N", 0.6667, 0.3333, 0.065], ["N", 0.8333, 0.6667, 0.065], ["N", 0.8333, 0.1667, 0.065], ["Ga", 0.0, 0.5, 0.1044], ["Ga", 0.1667, 0.8333, 0.1044], ["Ga", 0.0, 0.0, 0.1044], ["Ga", 0.1667, 0.3333, 0.1044], ["Ga", 0.3333, 0.6667, 0.1044], ["Ga", 0.3333, 0.1667, 0.1044], ["Ga", 0.5, 0.5, 0.1044], ["Ga", 0.6667, 0.8333, 0.1044], ["Ga", 0.5, 0.0, 0.1044], ["Ga", 0.6667, 0.3333, 0.1044], ["Ga", 0.8333, 0.6667, 0.1044], ["Ga", 0.8333, 0.1667, 0.1044], ["N", 0.1667, 0.6667, 0.1172], ["N", 0.3333, 1.0, 0.1172], ["N", 0.1667, 0.1667, 0.1172], ["N", 0.3333, 0.5, 0.1172], ["N", 0.5, 0.8333, 0.1172], ["N", 0.5, 0.3333, 0.1172], ["N", 0.6667, 0.6667, 0.1172], ["N", 0.8333, 1.0, 0.1172], ["N", 0.6667, 0.1667, 0.1172], ["N", 0.8333, 0.5, 0.1172], ["N", 0.0, 0.8333, 0.1172], ["N", 1.0, 0.3333, 0.1172], ["Ga", 0.1667, 0.6667, 0.1566], ["Ga", 0.3333, 1.0, 0.1566], ["Ga", 0.1667, 0.1667, 0.1566], ["Ga", 0.3333, 0.5, 0.1566], ["Ga", 0.5, 0.8333, 0.1566], ["Ga", 0.5, 0.3333, 0.1566], ["Ga", 0.6667, 0.6667, 0.1566], ["Ga", 0.8333, 1.0, 0.1566], ["Ga", 0.6667, 0.1667, 0.1566], ["Ga", 0.8333, 0.5, 0.1566], ["Ga", 0.0, 0.8333, 0.1566], ["Ga", 1.0, 0.3333, 0.1566], ["N", 0.0, 0.5, 0.1694], ["N", 0.1667, 0.8333, 0.1694], ["N", 0.0, 0.0, 0.1694], ["N", 0.1667, 0.3333, 0.1694], ["N", 0.3333, 0.6667, 0.1694], ["N", 0.3333, 0.1667, 0.1694], ["N", 0.5, 0.5, 0.1694], ["N", 0.6667, 0.8333, 0.1694], ["N", 0.5, 0.0, 0.1694], ["N", 0.6667, 0.3333, 0.1694], ["N", 0.8333, 0.6667, 0.1694], ["N", 0.8333, 0.1667, 0.1694], ["Ga", 0.0, 0.5, 0.2087], ["Ga", 0.1667, 0.8333, 0.2087], ["Ga", 0.0, 0.0, 0.2087], ["Ga", 0.1667, 0.3333, 0.2087], ["Ga", 0.3333, 0.6667, 0.2087], ["Ga", 0.3333, 0.1667, 0.2087], ["Ga", 0.5, 0.5, 0.2087], ["Ga", 0.6667, 0.8333, 0.2087], ["Ga", 0.5, 0.0, 0.2087], ["Ga", 0.6667, 0.3333, 0.2087], ["Ga", 0.8333, 0.6667, 0.2087], ["Ga", 0.8333, 0.1667, 0.2087], ["N", 0.1667, 0.6667, 0.2216], ["N", 0.3333, 1.0, 0.2216], ["N", 0.1667, 0.1667, 0.2216], ["N", 0.3333, 0.5, 0.2216], ["N", 0.5, 0.8333, 0.2216], ["N", 0.5, 0.3333, 0.2216], ["N", 0.6667, 0.6667, 0.2216], ["N", 0.8333, 1.0, 0.2216], ["N", 0.6667, 0.1667, 0.2216], ["N", 0.8333, 0.5, 0.2216], ["N", 0.0, 0.8333, 0.2216], ["N", 1.0, 0.3333, 0.2216], ["H", 0.3333, 1.0, 0.2421], ["H", 0.1667, 0.1667, 0.2421], ["H", 0.3333, 0.5, 0.2421], ["H", 0.5, 0.8333, 0.2421], ["H", 0.6667, 0.6667, 0.2421], ["H", 0.6667, 0.1667, 0.2421], ["H", 0.8333, 0.5, 0.2421], ["H", 0.0, 0.8333, 0.2421], ["H", 1.0, 0.3333, 0.2421], ["O", 0.4965, 0.0359, 0.8654], ["Zn", 0.2217, 0.1046, 0.675], ["Zn", 0.4402, 0.8861, 0.7161], ["O", 0.2687, 0.8926, 0.7761], ["Zn", 0.3418, 0.8225, 0.9473], ["O", 0.3634, 0.3921, 0.8521], ["O", 0.5209, 0.0269, 0.601], ["Zn", 0.9531, 0.9968, 0.6612], ["O", 0.9869, 0.6187, 0.7262], ["Zn", 0.4531, 0.2956, 0.8352], ["O", 0.1638, 0.8198, 0.9618], ["Zn", 0.1758, 0.9689, 0.7974], ["O", 0.4811, 0.614, 0.803], ["Hf", 0.3482, 0.3374, 0.935], ["Zn", 0.0531, 0.5537, 0.6733], ["N", 0.0397, 0.3905, 0.6892], ["Hf", 0.6533, 0.9946, 0.9339], ["O", 0.4767, 0.5083, 0.7439], ["Zn", 0.7056, 0.23, 0.7318], ["Zn", 0.4618, 0.2354, 0.7807], ["Zn", 0.1715, 0.1753, 0.6162], ["O", 0.525, 0.9504, 0.8122], ["Zn", 0.4206, 0.3406, 0.7247], ["Hf", 0.9987, 0.1564, 0.9364], ["N", 0.1103, 0.9114, 0.6599], ["Zn", 0.511, 0.8538, 0.6167], ["N", 0.3561, 0.5079, 0.6551], ["Zn", 0.7456, 0.4435, 0.6716], ["Zn", 0.0225, 0.4452, 0.7261], ["O", 0.49, 0.3144, 0.9143], ["Zn", 0.446, 0.6723, 0.9018], ["O", 0.0536, 0.3058, 0.8665], ["O", 0.8312, 0.1558, 0.96], ["Zn", 0.3428, 0.5129, 0.6166], ["N", 0.8252, 0.018, 0.9106], ["O", 0.6787, 0.3457, 0.6003], ["O", 0.6041, 0.1929, 0.7681], ["Zn", 0.153, 0.4868, 0.95], ["O", 0.5142, 0.5149, 0.6005], ["O", 0.7918, 0.2645, 0.8318], ["Zn", 0.2688, 0.8683, 0.6662], ["Zn", 0.1375, 0.6312, 0.8448], ["Zn", 0.4936, 0.782, 0.7948], ["Hf", 0.1736, 0.7635, 0.7436], ["O", 0.5009, 0.0064, 0.9619], ["Zn", 0.4431, 0.4107, 0.668], ["N", 0.8889, 0.3042, 0.7497], ["O", 0.7968, 0.9923, 0.8512], ["O", 0.98, 0.1714, 0.805], ["Zn", 0.8289, 0.8474, 0.9534], ["O", 0.6872, 0.3859, 0.7117], ["O", 0.9228, 0.6197, 0.6725], ["Zn", 0.8647, 0.8358, 0.7476], ["Zn", 0.4295, 0.6479, 0.7381], ["Zn", 0.3299, 0.5032, 0.8273], ["N", 0.6138, 0.3704, 0.8612], ["N", 0.0165, 0.5064, 0.6033], ["Zn", 0.0033, 0.3184, 0.8286], ["O", 0.0089, 0.0052, 0.6021], ["Zn", 0.6664, 0.0594, 0.8406], ["O", 0.3488, 0.678, 0.6004], ["Zn", 0.6929, 0.193, 0.6205], ["Zn", 0.0055, 0.3348, 0.6107], ["N", 0.9886, 0.8744, 0.8117], ["Zn", 0.8055, 0.3617, 0.7764], ["Zn", 0.5525, 0.487, 0.878], ["O", 0.7789, 0.8121, 0.6554], ["O", 0.3234, 0.4708, 0.908], ["Zn", 0.9852, 0.6557, 0.9492], ["N", 0.318, 0.6496, 0.9615], ["N", 0.2464, 0.8436, 0.7073], ["O", 0.3502, 0.1882, 0.6031], ["O", 0.9444, 0.8281, 0.8806], ["N", 0.393, 0.252, 0.6896], ["Zn", 0.4952, 0.6605, 0.9548], ["O", 0.5819, 0.0758, 0.7081], ["Zn", 0.5203, 0.1866, 0.9454], ["Zn", 0.6831, 0.7768, 0.69], ["O", 0.8329, 0.6784, 0.9643], ["Hf", 0.7636, 0.4258, 0.832], ["O", 0.2268, 0.6521, 0.8811], ["O", 0.681, 0.3422, 0.9632], ["N", 0.6934, 0.2405, 0.6592], ["O", 0.2164, 0.8397, 0.8485], ["N", 0.8615, 0.0068, 0.7489], ["O", 0.1718, 0.3149, 0.9613], ["N", 0.1604, 0.5091, 0.8203], ["Zn", 0.1771, 0.993, 0.948], ["Zn", 0.6336, 0.0336, 0.6717], ["Zn", 0.8356, 0.3426, 0.9395], ["Zn", 0.1768, 0.6769, 0.6157], ["Zn", 0.3446, 0.0093, 0.6111], ["N", 0.1828, 0.8445, 0.6023], ["Zn", 0.8816, 0.6246, 0.8884], ["Zn", 0.169, 0.5407, 0.7844], ["Zn", 0.1727, 0.3719, 0.668], ["Zn", 0.387, 0.9864, 0.8306], ["Zn", 0.2256, 0.2924, 0.8787], ["O", 0.6607, 0.1792, 0.9184], ["Zn", 0.8268, 0.9945, 0.6107], ["O", 0.2025, 0.5884, 0.7491], ["O", 0.3277, 0.2006, 0.753], ["O", 0.1838, 0.3442, 0.5998], ["Zn", 0.0303, 0.8431, 0.6219], ["O", 0.823, 0.0575, 0.6796], ["O", 0.0144, 0.3534, 0.9227], ["Zn", 0.523, 0.3535, 0.6163], ["O", 0.2143, 0.68, 0.6543], ["O", 0.6232, 0.4844, 0.6475], ["Zn", 0.3904, 0.6885, 0.667], ["N", 0.8386, 0.1676, 0.6038], ["O", 0.2363, 0.9358, 0.9097], ["Zn", 0.9264, 0.1787, 0.7699], ["N", 0.4675, 0.8502, 0.9129], ["N", 0.0123, 0.0047, 0.9598], ["Hf", 0.6885, 0.6753, 0.6246], ["O", 0.1139, 0.183, 0.6525], ["Zn", 0.8925, 0.7009, 0.793], ["Zn", 0.8564, 0.5188, 0.6113], ["N", 0.5017, 0.4906, 0.9596], ["O", 0.816, 0.7439, 0.7096], ["O", 0.0602, 0.0245, 0.7036], ["Zn", 0.9152, 0.9945, 0.8212], ["Zn", 0.8637, 0.2638, 0.675], ["Zn", 0.5396, 0.2079, 0.6877], ["O", 0.505, 0.7495, 0.7011], ["O", 0.0552, 0.8619, 0.743], ["O", 0.6097, 0.6726, 0.8874], ["O", 0.591, 0.4021, 0.804], ["O", 0.3497, 0.1237, 0.8136], ["Zn", 0.023, 0.8126, 0.8457], ["N", 0.1581, 0.1723, 0.9097], ["Zn", 0.7795, 0.5597, 0.7302], ["O", 0.8422, 0.537, 0.9212], ["Zn", 0.1771, 0.0595, 0.7358], ["Hf", 0.3359, 0.8708, 0.8864], ["O", 0.9282, 0.5886, 0.8527], ["O", 0.7625, 0.6498, 0.7637], ["O", 0.8818, 0.524, 0.7979], ["Zn", 0.1334, 0.4634, 0.8938], ["N", 0.6592, 0.8219, 0.6034], ["N", 0.657, 0.8426, 0.9601], ["Zn", 0.9107, 0.0679, 0.7131], ["Zn", 0.5879, 0.2366, 0.8887], ["Hf", 0.0149, 0.7952, 0.6966], ["O", 0.3405, 0.1689, 0.9609], ["Zn", 0.6743, 0.93, 0.75], ["Zn", 0.9032, 0.1395, 0.8801], ["N", 0.8479, 0.6859, 0.6042], ["O", 0.9885, 0.4947, 0.9644], ["Zn", 0.5696, 0.539, 0.7795], ["N", 0.4861, 0.836, 0.7553], ["Zn", 0.0975, 0.9879, 0.8973], ["Zn", 0.476, 0.9956, 0.7744], ["O", 0.4706, 0.8926, 0.6539], ["Zn", 0.7704, 0.8569, 0.8842], ["Zn", 0.676, 0.5038, 0.9458]]}, "structure_after_r2scan": {"lattice_angstrom": [[9.567, 5.524, 0.0], [-9.567, 5.524, 0.0], [0.0, 0.0, 49.768]], "sites_fractional": [["Ga", 0.0048, 0.5039, 0.5648], ["Ga", 0.1689, 0.8357, 0.5649], ["Ga", 0.002, 0.0002, 0.5636], ["Ga", 0.1701, 0.3371, 0.5622], ["Ga", 0.3355, 0.6715, 0.5632], ["Ga", 0.3371, 0.1723, 0.5637], ["Ga", 0.5045, 0.5065, 0.5629], ["Ga", 0.6641, 0.8314, 0.565], ["Ga", 0.5062, 0.007, 0.5632], ["Ga", 0.6714, 0.3376, 0.5628], ["Ga", 0.8383, 0.6744, 0.5654], ["Ga", 0.8341, 0.1685, 0.5652], ["N", 0.1691, 0.6697, 0.5506], ["N", 0.3374, 0.0059, 0.5513], ["N", 0.1695, 0.1685, 0.5512], ["N", 0.3371, 0.5046, 0.5506], ["N", 0.5024, 0.8382, 0.5509], ["N", 0.5026, 0.3375, 0.5512], ["N", 0.671, 0.6704, 0.5508], ["N", 0.8337, 0.0003, 0.5516], ["N", 0.6713, 0.1717, 0.5505], ["N", 0.8376, 0.5063, 0.5514], ["N", 0.0032, 0.8362, 0.5508], ["N", 0.0015, 0.3348, 0.5509], ["Ga", 0.1666, 0.6669, 0.5118], ["Ga", 0.3335, 0.0003, 0.5119], ["Ga", 0.1668, 0.1664, 0.5116], ["Ga", 0.3339, 0.501, 0.5114], ["Ga", 0.5007, 0.834, 0.5117], ["Ga", 0.5003, 0.3338, 0.5116], ["Ga", 0.6682, 0.6678, 0.5117], ["Ga", 0.8331, 1.0, 0.5122], ["Ga", 0.6677, 0.1672, 0.5115], ["Ga", 0.8346, 0.5017, 0.512], ["Ga", 0.0002, 0.8332, 0.5118], ["Ga", 0.9994, 0.3335, 0.5118], ["N", 0.0, 0.5, 0.4987], ["N", 0.1667, 0.8333, 0.4987], ["N", 0.0, 0.0, 0.4987], ["N", 0.1667, 0.3333, 0.4987], ["N", 0.3333, 0.6667, 0.4987], ["N", 0.3333, 0.1667, 0.4987], ["N", 0.5, 0.5, 0.4987], ["N", 0.6667, 0.8333, 0.4987], ["N", 0.5, 0.0, 0.4987], ["N", 0.6667, 0.3333, 0.4987], ["N", 0.8333, 0.6667, 0.4987], ["N", 0.8333, 0.1667, 0.4987], ["Ga", 0.0, 0.5, 0.4594], ["Ga", 0.1667, 0.8333, 0.4594], ["Ga", 0.0, 0.0, 0.4594], ["Ga", 0.1667, 0.3333, 0.4594], ["Ga", 0.3333, 0.6667, 0.4594], ["Ga", 0.3333, 0.1667, 0.4594], ["Ga", 0.5, 0.5, 0.4594], ["Ga", 0.6667, 0.8333, 0.4594], ["Ga", 0.5, 0.0, 0.4594], ["Ga", 0.6667, 0.3333, 0.4594], ["Ga", 0.8333, 0.6667, 0.4594], ["Ga", 0.8333, 0.1667, 0.4594], ["N", 0.1667, 0.6667, 0.4465], ["N", 0.3333, 1.0, 0.4465], ["N", 0.1667, 0.1667, 0.4465], ["N", 0.3333, 0.5, 0.4465], ["N", 0.5, 0.8333, 0.4465], ["N", 0.5, 0.3333, 0.4465], ["N", 0.6667, 0.6667, 0.4465], ["N", 0.8333, 1.0, 0.4465], ["N", 0.6667, 0.1667, 0.4465], ["N", 0.8333, 0.5, 0.4465], ["N", 0.0, 0.8333, 0.4465], ["N", 1.0, 0.3333, 0.4465], ["Ga", 0.1667, 0.6667, 0.4072], ["Ga", 0.3333, 1.0, 0.4072], ["Ga", 0.1667, 0.1667, 0.4072], ["Ga", 0.3333, 0.5, 0.4072], ["Ga", 0.5, 0.8333, 0.4072], ["Ga", 0.5, 0.3333, 0.4072], ["Ga", 0.6667, 0.6667, 0.4072], ["Ga", 0.8333, 1.0, 0.4072], ["Ga", 0.6667, 0.1667, 0.4072], ["Ga", 0.8333, 0.5, 0.4072], ["Ga", 0.0, 0.8333, 0.4072], ["Ga", 1.0, 0.3333, 0.4072], ["N", 0.0, 0.5, 0.3944], ["N", 0.1667, 0.8333, 0.3944], ["N", 0.0, 0.0, 0.3944], ["N", 0.1667, 0.3333, 0.3944], ["N", 0.3333, 0.6667, 0.3944], ["N", 0.3333, 0.1667, 0.3944], ["N", 0.5, 0.5, 0.3944], ["N", 0.6667, 0.8333, 0.3944], ["N", 0.5, 0.0, 0.3944], ["N", 0.6667, 0.3333, 0.3944], ["N", 0.8333, 0.6667, 0.3944], ["N", 0.8333, 0.1667, 0.3944], ["Ga", 0.0, 0.5, 0.355], ["Ga", 0.1667, 0.8333, 0.355], ["Ga", 0.0, 0.0, 0.355], ["Ga", 0.1667, 0.3333, 0.355], ["Ga", 0.3333, 0.6667, 0.355], ["Ga", 0.3333, 0.1667, 0.355], ["Ga", 0.5, 0.5, 0.355], ["Ga", 0.6667, 0.8333, 0.355], ["Ga", 0.5, 0.0, 0.355], ["Ga", 0.6667, 0.3333, 0.355], ["Ga", 0.8333, 0.6667, 0.355], ["Ga", 0.8333, 0.1667, 0.355], ["N", 0.1667, 0.6667, 0.3422], ["N", 0.3333, 1.0, 0.3422], ["N", 0.1667, 0.1667, 0.3422], ["N", 0.3333, 0.5, 0.3422], ["N", 0.5, 0.8333, 0.3422], ["N", 0.5, 0.3333, 0.3422], ["N", 0.6667, 0.6667, 0.3422], ["N", 0.8333, 1.0, 0.3422], ["N", 0.6667, 0.1667, 0.3422], ["N", 0.8333, 0.5, 0.3422], ["N", 0.0, 0.8333, 0.3422], ["N", 1.0, 0.3333, 0.3422], ["H", 0.3333, 1.0, 0.3217], ["H", 0.1667, 0.1667, 0.3217], ["H", 0.3333, 0.5, 0.3217], ["H", 0.5, 0.8333, 0.3217], ["H", 0.6667, 0.6667, 0.3217], ["H", 0.6667, 0.1667, 0.3217], ["H", 0.8333, 0.5, 0.3217], ["H", 0.0, 0.8333, 0.3217], ["H", 1.0, 0.3333, 0.3217], ["Ga", 0.9946, 0.4954, 0.0016], ["Ga", 0.1629, 0.8268, 0.0007], ["Ga", 0.9999, 0.9982, 0.9988], ["Ga", 0.1667, 0.3273, 0.9997], ["Ga", 0.3252, 0.6587, 0.9996], ["Ga", 0.3319, 0.1643, 1.0], ["Ga", 0.4981, 0.494, 0.9983], ["Ga", 0.6601, 0.8327, 0.999], ["Ga", 0.4979, 0.9973, 0.9999], ["Ga", 0.6673, 0.3315, 0.0006], ["Ga", 0.8292, 0.6663, 0.0021], ["Ga", 0.8301, 0.1609, 0.9984], ["N", 0.1618, 0.6618, 0.0137], ["N", 0.3303, 0.9966, 0.0123], ["N", 0.1658, 0.1626, 0.0129], ["N", 0.3316, 0.4938, 0.0127], ["N", 0.4933, 0.8295, 0.0128], ["N", 0.4988, 0.3292, 0.0127], ["N", 0.6606, 0.6647, 0.0128], ["N", 0.8316, 0.9969, 0.0123], ["N", 0.6663, 0.1635, 0.0124], ["N", 0.83, 0.4989, 0.0138], ["N", 0.9994, 0.8323, 0.0131], ["N", 0.9981, 0.3275, 0.012], ["Ga", 0.1667, 0.6664, 0.0525], ["Ga", 0.3332, 0.9998, 0.0519], ["Ga", 0.1664, 0.1661, 0.052], ["Ga", 0.3335, 0.4992, 0.0517], ["Ga", 0.4993, 0.8328, 0.0519], ["Ga", 0.4998, 0.3334, 0.0519], ["Ga", 0.665, 0.6665, 0.0519], ["Ga", 0.8331, 0.9996, 0.0515], ["Ga", 0.667, 0.1661, 0.0519], ["Ga", 0.8329, 0.5, 0.0526], ["Ga", 0.0003, 0.8339, 0.0522], ["Ga", 0.9998, 0.3319, 0.0517], ["N", 0.0, 0.5, 0.065], ["N", 0.1667, 0.8333, 0.065], ["N", 0.0, 0.0, 0.065], ["N", 0.1667, 0.3333, 0.065], ["N", 0.3333, 0.6667, 0.065], ["N", 0.3333, 0.1667, 0.065], ["N", 0.5, 0.5, 0.065], ["N", 0.6667, 0.8333, 0.065], ["N", 0.5, 0.0, 0.065], ["N", 0.6667, 0.3333, 0.065], ["N", 0.8333, 0.6667, 0.065], ["N", 0.8333, 0.1667, 0.065], ["Ga", 0.0, 0.5, 0.1044], ["Ga", 0.1667, 0.8333, 0.1044], ["Ga", 0.0, 0.0, 0.1044], ["Ga", 0.1667, 0.3333, 0.1044], ["Ga", 0.3333, 0.6667, 0.1044], ["Ga", 0.3333, 0.1667, 0.1044], ["Ga", 0.5, 0.5, 0.1044], ["Ga", 0.6667, 0.8333, 0.1044], ["Ga", 0.5, 0.0, 0.1044], ["Ga", 0.6667, 0.3333, 0.1044], ["Ga", 0.8333, 0.6667, 0.1044], ["Ga", 0.8333, 0.1667, 0.1044], ["N", 0.1667, 0.6667, 0.1172], ["N", 0.3333, 1.0, 0.1172], ["N", 0.1667, 0.1667, 0.1172], ["N", 0.3333, 0.5, 0.1172], ["N", 0.5, 0.8333, 0.1172], ["N", 0.5, 0.3333, 0.1172], ["N", 0.6667, 0.6667, 0.1172], ["N", 0.8333, 1.0, 0.1172], ["N", 0.6667, 0.1667, 0.1172], ["N", 0.8333, 0.5, 0.1172], ["N", 0.0, 0.8333, 0.1172], ["N", 1.0, 0.3333, 0.1172], ["Ga", 0.1667, 0.6667, 0.1566], ["Ga", 0.3333, 1.0, 0.1566], ["Ga", 0.1667, 0.1667, 0.1566], ["Ga", 0.3333, 0.5, 0.1566], ["Ga", 0.5, 0.8333, 0.1566], ["Ga", 0.5, 0.3333, 0.1566], ["Ga", 0.6667, 0.6667, 0.1566], ["Ga", 0.8333, 1.0, 0.1566], ["Ga", 0.6667, 0.1667, 0.1566], ["Ga", 0.8333, 0.5, 0.1566], ["Ga", 0.0, 0.8333, 0.1566], ["Ga", 1.0, 0.3333, 0.1566], ["N", 0.0, 0.5, 0.1694], ["N", 0.1667, 0.8333, 0.1694], ["N", 0.0, 0.0, 0.1694], ["N", 0.1667, 0.3333, 0.1694], ["N", 0.3333, 0.6667, 0.1694], ["N", 0.3333, 0.1667, 0.1694], ["N", 0.5, 0.5, 0.1694], ["N", 0.6667, 0.8333, 0.1694], ["N", 0.5, 0.0, 0.1694], ["N", 0.6667, 0.3333, 0.1694], ["N", 0.8333, 0.6667, 0.1694], ["N", 0.8333, 0.1667, 0.1694], ["Ga", 0.0, 0.5, 0.2087], ["Ga", 0.1667, 0.8333, 0.2087], ["Ga", 0.0, 0.0, 0.2087], ["Ga", 0.1667, 0.3333, 0.2087], ["Ga", 0.3333, 0.6667, 0.2087], ["Ga", 0.3333, 0.1667, 0.2087], ["Ga", 0.5, 0.5, 0.2087], ["Ga", 0.6667, 0.8333, 0.2087], ["Ga", 0.5, 0.0, 0.2087], ["Ga", 0.6667, 0.3333, 0.2087], ["Ga", 0.8333, 0.6667, 0.2087], ["Ga", 0.8333, 0.1667, 0.2087], ["N", 0.1667, 0.6667, 0.2216], ["N", 0.3333, 1.0, 0.2216], ["N", 0.1667, 0.1667, 0.2216], ["N", 0.3333, 0.5, 0.2216], ["N", 0.5, 0.8333, 0.2216], ["N", 0.5, 0.3333, 0.2216], ["N", 0.6667, 0.6667, 0.2216], ["N", 0.8333, 1.0, 0.2216], ["N", 0.6667, 0.1667, 0.2216], ["N", 0.8333, 0.5, 0.2216], ["N", 0.0, 0.8333, 0.2216], ["N", 1.0, 0.3333, 0.2216], ["H", 0.3333, 1.0, 0.2421], ["H", 0.1667, 0.1667, 0.2421], ["H", 0.3333, 0.5, 0.2421], ["H", 0.5, 0.8333, 0.2421], ["H", 0.6667, 0.6667, 0.2421], ["H", 0.6667, 0.1667, 0.2421], ["H", 0.8333, 0.5, 0.2421], ["H", 0.0, 0.8333, 0.2421], ["H", 1.0, 0.3333, 0.2421], ["O", 0.4789, 0.0285, 0.866], ["Zn", 0.2027, 0.0933, 0.6751], ["Zn", 0.4211, 0.8745, 0.7165], ["O", 0.2454, 0.8794, 0.7768], ["Zn", 0.3339, 0.8157, 0.9476], ["O", 0.3479, 0.384, 0.8517], ["O", 0.5152, 0.0227, 0.6011], ["Zn", 0.9335, 0.9892, 0.6624], ["O", 0.9669, 0.6057, 0.7272], ["Zn", 0.4362, 0.285, 0.8354], ["O", 0.1591, 0.8154, 0.9624], ["Zn", 0.1551, 0.958, 0.7982], ["O", 0.4613, 0.6035, 0.8033], ["Hf", 0.3401, 0.3285, 0.9351], ["Zn", 0.0428, 0.5469, 0.6746], ["N", 0.026, 0.3813, 0.6903], ["Hf", 0.6426, 0.9886, 0.9338], ["O", 0.4521, 0.4944, 0.7447], ["Zn", 0.6837, 0.2164, 0.7318], ["Zn", 0.4376, 0.2252, 0.7807], ["Zn", 0.164, 0.1709, 0.6168], ["O", 0.504, 0.9395, 0.8128], ["Zn", 0.3986, 0.3289, 0.7249], ["Hf", 0.989, 0.15, 0.9366], ["N", 0.094, 0.9002, 0.6603], ["Zn", 0.5048, 0.8493, 0.6171], ["N", 0.3412, 0.4979, 0.6554], ["Zn", 0.7314, 0.4343, 0.6719], ["Zn", 0.0005, 0.432, 0.727], ["O", 0.4704, 0.2868, 0.9155], ["Zn", 0.4279, 0.6639, 0.9019], ["O", 0.0393, 0.2984, 0.8667], ["O", 0.8241, 0.15, 0.9604], ["Zn", 0.336, 0.5083, 0.6169], ["N", 0.8154, 0.0106, 0.9108], ["O", 0.6726, 0.343, 0.6005], ["O", 0.5788, 0.1812, 0.7681], ["Zn", 0.1463, 0.4809, 0.95], ["O", 0.5092, 0.5132, 0.6007], ["O", 0.7725, 0.2538, 0.8326], ["Zn", 0.2522, 0.858, 0.6667], ["Zn", 0.1223, 0.6245, 0.845], ["Zn", 0.4687, 0.7696, 0.7954], ["Hf", 0.1533, 0.7508, 0.744], ["O", 0.495, 0.0031, 0.9621], ["Zn", 0.4287, 0.4015, 0.6685], ["N", 0.8648, 0.2919, 0.7506], ["O", 0.78, 0.9851, 0.8516], ["O", 0.9614, 0.1611, 0.8054], ["Zn", 0.822, 0.8432, 0.9532], ["O", 0.6686, 0.3739, 0.7118], ["O", 0.9086, 0.6092, 0.673], ["Zn", 0.8428, 0.8208, 0.7481], ["Zn", 0.4026, 0.6329, 0.739], ["Zn", 0.3082, 0.4909, 0.8272], ["N", 0.5967, 0.3637, 0.8617], ["N", 0.0095, 0.5029, 0.6034], ["Zn", 0.9837, 0.3081, 0.829], ["O", 0.0046, 0.0026, 0.6016], ["Zn", 0.6476, 0.0481, 0.8409], ["O", 0.3426, 0.6742, 0.6007], ["Zn", 0.6853, 0.1891, 0.6209], ["Zn", 0.0011, 0.3321, 0.6114], ["N", 0.9674, 0.8619, 0.812], ["Zn", 0.7761, 0.3463, 0.777], ["Zn", 0.541, 0.4901, 0.8748], ["O", 0.7618, 0.801, 0.657], ["O", 0.3134, 0.4617, 0.908], ["Zn", 0.9812, 0.6522, 0.9494], ["N", 0.3116, 0.6434, 0.9618], ["N", 0.2266, 0.8309, 0.7076], ["O", 0.3442, 0.1848, 0.6034], ["O", 0.9275, 0.8186, 0.8812], ["N", 0.3736, 0.2398, 0.6899], ["Zn", 0.4888, 0.6545, 0.9541], ["O", 0.561, 0.0639, 0.7081], ["Zn", 0.512, 0.1809, 0.9454], ["Zn", 0.6589, 0.754, 0.6909], ["O", 0.8293, 0.6755, 0.9645], ["Hf", 0.7469, 0.4162, 0.8326], ["O", 0.2124, 0.6444, 0.8815], ["O", 0.6749, 0.3361, 0.9634], ["N", 0.6778, 0.2325, 0.6595], ["O", 0.1988, 0.8315, 0.8492], ["N", 0.8382, 0.9917, 0.7496], ["O", 0.1657, 0.3093, 0.9614], ["N", 0.1401, 0.4992, 0.8207], ["Zn", 0.1685, 0.9866, 0.9479], ["Zn", 0.618, 0.0245, 0.672], ["Zn", 0.8277, 0.338, 0.939], ["Zn", 0.1707, 0.6731, 0.616], ["Zn", 0.3395, 0.0055, 0.6117], ["N", 0.1766, 0.8412, 0.6026], ["Zn", 0.8702, 0.6174, 0.8889], ["Zn", 0.1444, 0.5267, 0.7847], ["Zn", 0.1576, 0.3619, 0.6686], ["Zn", 0.3692, 0.9791, 0.8314], ["Zn", 0.213, 0.2864, 0.879], ["O", 0.6561, 0.1741, 0.9181], ["Zn", 0.824, 0.9933, 0.6108], ["O", 0.1821, 0.5742, 0.7494], ["O", 0.3015, 0.1898, 0.7533], ["O", 0.1785, 0.3398, 0.5999], ["Zn", 0.023, 0.8389, 0.6222], ["O", 0.8086, 0.0546, 0.6798], ["O", 0.005, 0.3473, 0.9231], ["Zn", 0.5166, 0.3501, 0.6167], ["O", 0.2011, 0.6706, 0.6547], ["O", 0.6102, 0.4782, 0.648], ["Zn", 0.3763, 0.6793, 0.6672], ["N", 0.8323, 0.1653, 0.604], ["O", 0.217, 0.9245, 0.9101], ["Zn", 0.9016, 0.1653, 0.7705], ["N", 0.454, 0.8445, 0.9132], ["N", 0.0053, 0.0003, 0.9602], ["Hf", 0.6809, 0.6711, 0.625], ["O", 0.097, 0.1732, 0.6526], ["Zn", 0.873, 0.6878, 0.7933], ["Zn", 0.8501, 0.5155, 0.6121], ["N", 0.4965, 0.484, 0.9594], ["O", 0.7945, 0.7267, 0.7102], ["O", 0.0358, 0.0096, 0.7035], ["Zn", 0.8959, 0.9836, 0.8214], ["Zn", 0.8497, 0.2587, 0.6755], ["Zn", 0.5227, 0.1992, 0.6877], ["O", 0.485, 0.7352, 0.702], ["O", 0.0344, 0.8491, 0.743], ["O", 0.591, 0.6695, 0.8855], ["O", 0.5722, 0.3903, 0.8043], ["O", 0.3294, 0.1134, 0.814], ["Zn", 0.0035, 0.8017, 0.8461], ["N", 0.1469, 0.1656, 0.9098], ["Zn", 0.7607, 0.5465, 0.7308], ["O", 0.836, 0.5314, 0.9217], ["Zn", 0.1543, 0.0459, 0.7359], ["Hf", 0.3189, 0.8625, 0.887], ["O", 0.9118, 0.5803, 0.853], ["O", 0.7412, 0.6351, 0.7642], ["O", 0.8632, 0.5112, 0.7983], ["Zn", 0.1195, 0.4554, 0.8938], ["N", 0.6551, 0.8195, 0.6036], ["N", 0.6498, 0.8383, 0.9603], ["Zn", 0.8858, 0.0536, 0.7137], ["Zn", 0.571, 0.2269, 0.889], ["Hf", 0.9955, 0.7843, 0.6968], ["O", 0.3306, 0.1624, 0.9618], ["Zn", 0.6499, 0.9161, 0.7506], ["Zn", 0.8884, 0.1329, 0.8803], ["N", 0.8413, 0.6827, 0.6046], ["O", 0.9826, 0.4904, 0.9646], ["Zn", 0.5492, 0.5276, 0.7799], ["N", 0.4603, 0.8228, 0.7558], ["Zn", 0.0812, 0.9802, 0.8975], ["Zn", 0.4532, 0.9845, 0.7749], ["O", 0.4573, 0.883, 0.6539], ["Zn", 0.7547, 0.8509, 0.8844], ["Zn", 0.6731, 0.5006, 0.9467]]}, "definitions": "The barrier for holes is the channel's valence edge less the insulator's, and that for electrons is the insulator's conduction edge less the channel's. By our own rule, the glass's valence edge passes over one filled level for every 20 anions, which in oxides usually puts it 0.2 to 0.7 eV under the highest, and with nitrogen can put it further. Its conduction edge passes over up to as many empty levels that are spread over fewer than ten atoms.", "run_times": ["r²SCAN and HSE06 on the channel's crystal (4 atoms): 11 s on 16 vCPUs (Intel Xeon).", "melt, quench and vibrations of the glass with PET-MAD, 6 runs (137 atoms): 4,224 to 4,928 s each on 4 vCPUs (AMD EPYC).", "r²SCAN relaxation of the glass in the DFT code, 6 runs (137 atoms): 368 to 1,154 s each on 16 vCPUs (AMD EPYC, Intel Xeon).", "levels of the glass in the DFT code, once with HSE06 and twice with dielectric-dependent PBE0, 6 runs (137 atoms): 830 to 1,463 s each on 16 vCPUs (AMD EPYC, Intel Xeon).", "melt and quench of the insulator on the channel with PET-MAD, 10 runs (325 atoms): 1,208 to 3,700 s each on 16 vCPUs (AMD EPYC).", "r²SCAN relaxation of the stack in the DFT code, 10 runs (415 atoms): 531 to 834 s each on 16 vCPUs (AMD EPYC)."]}